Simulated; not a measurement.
{"formula": "Y8Ge3SbTe4", "space_group": "R-3m", "property": "orbital make-up of the electronic states", "method": {"name": "r²SCAN+rVV10, with Löwdin's projections of the states", "program": "our DFT code", "known_error": "In our tests on 61 crystals, our DFT code and VASP agreed within 0.05 eV on a centre and 1 point on a share nine times in ten, but another choice of orbitals often changes a share by 10 to 60% of itself, and typically moves a centre by 0.1 eV, or by 0.3 for an early metal's d and 0.7 for a metal's p."}, "notes": ["Our DFT code projects the states on free atoms' orbitals, made orthogonal by Löwdin's method, and our own script averages over energy, so counts and shares are approximate.", "A shell's centre is the mean energy of the middle 80% of its filled states, over all its element's atoms, and its marks are the means around their 10% and 90% points. Its count includes its share of the bonds, so a formally empty shell has one too.", "Energies are from the Fermi level, and states are counted down to −17 eV. A shell may have gaps between its marks, so its centre is a mean and needn't be a level. Weight in a distant band can pull a mark far out, and the centre too.", "Densities of states are of both spins, and are converged to about 5%, except beside narrow peaks and in dips. Those at the Fermi level are averaged over about 0.1 eV, so beside a steep edge they take in its tail.", "The rest of the states lies in shells that aren't named, such as most elements' outer s, or in no orbital, as between the atoms. Most metals' empty p shells aren't projected on, so their neighbours' counts and shares take in part of that weight.", "The d shell of Y is wide enough to take in part of the neighbours' states, so its weight in the filled states and at the Fermi level can be too high.", "These states are calculated without spin–orbit coupling, which would split Sb 5p and Te 5p."], "structure": {"cell": {"a": 8.54, "c": 21.232}, "sites": [["Y", "6c", 0, 0, 0.2399], ["Y", "18h", 0.1608, 0.8392, 0.0921], ["Ge", "9d", 0.5, 0, 0.5], ["Sb", "3b", 0, 0, 0.5], ["Te", "3a", 0, 0, 0], ["Te", "9e", 0.5, 0, 0]], "relaxed_in": "r²SCAN+rVV10", "starting_structure": "a calculated one from the Alexandria database"}, "values": {"filled_shells": {"Y 4d": {"electrons_per_atom": 2.0, "centre_eV": null, "lower_mark_eV": null, "upper_mark_eV": -1.0}, "Ge 4s": {"electrons_per_atom": 1.4, "centre_eV": -8.17, "lower_mark_eV": -8.5, "upper_mark_eV": -7.3}, "Ge 4p": {"electrons_per_atom": 3.3, "centre_eV": -1.73, "lower_mark_eV": -3.3, "upper_mark_eV": -1.1}, "Sb 5s": {"electrons_per_atom": 1.5, "centre_eV": -9.76, "lower_mark_eV": -9.8, "upper_mark_eV": -8.9}, "Sb 5p": {"electrons_per_atom": 3.9, "centre_eV": -2.75, "lower_mark_eV": -4.2, "upper_mark_eV": -1.6}, "Te 5s": {"electrons_per_atom": 1.7, "centre_eV": -12.16, "lower_mark_eV": -12.6, "upper_mark_eV": -11.6}, "Te 5p": {"electrons_per_atom": 4.6, "centre_eV": -3.82, "lower_mark_eV": -4.9, "upper_mark_eV": -2.4}}, "states_at_the_fermi_level_per_eV_per_atom": 0.16, "mean_states_per_eV_per_atom_in_ranges_from_the_fermi_level": {"−1.5 to 0 eV": 0.4, "−0.3 to 0 eV": 0.14, "0 to 0.3 eV": 0.21, "0 to 1.5 eV": 0.4}, "shares_at_the_fermi_level_percent": {"Y 4d": 81, "Ge 4p": 7, "Te 5p": 6, "Sb 5p": 2, "the rest": 4}, "states_at_the_fermi_level_per_eV_per_atom_of_its_element": {"Y 4d": 0.26, "Ge 4s": 0.001, "Ge 4p": 0.063, "Sb 5s": 0.001, "Sb 5p": 0.046, "Te 5s": 0.001, "Te 5p": 0.038}}, "ground_state": {"method": "r²SCAN+rVV10", "program": "our DFT code", "energy_above_hull_meV_per_atom": 0, "magnetic_order": "none"}, "notes_on_the_results": {"notes": ["Part of Y 4d lies far down, among the s bands, which pull its lower mark down to −8.0 eV, and can pull its centre too, which comes out at −2.85 eV, so neither is given as a value.", "Within 1.5 eV of the Fermi level the density of states, per eV and atom and averaged over about 0.1 eV, is highest (1.23) at −1.45 eV. It stays above half of that from −1.93 to −1.07 eV, which reaches beyond those 1.5 eV. Within 1.5 eV of the Fermi level it is lowest (0.079) at −0.50 eV."]}, "run_times": {"this_property": ["Our DFT code, r²SCAN+rVV10 single point with density of states (16 atoms, 5×5×5 k-mesh, 10×10×10 k-mesh for the density of states): 51 s on 16 vCPUs (AMD EPYC)."]}}